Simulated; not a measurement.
{"formula": "KF", "space_group": "Fm-3m", "property": "relaxed structure and ground state", "method": {"name": "PBE", "program": "VASP 6.6.1", "in_general": "The crystal is relaxed with density functional theory in VASP, a plane-wave PAW code, using PBE, a GGA functional, with spin. DFT starts from a learned potential's guess (PET-MAD or PET-OMat) where that lies near the starting structure, and from the starting structure too where the guess goes far. A few collinear magnetic orders are tried wherever a moment survives, and the relaxation keeps the starting symmetry unless such an order lowers it. All this is at 0 K, for perfectly ordered crystals, without zero-point energy, spin–orbit coupling, a Hubbard U or long-range dispersion forces. VASP gives the energies, forces and stresses, and our own optimiser moves the atoms and the cell, with the stress corrected for the finite cutoff."}, "structure": {"cell": {"a": 5.414}, "sites": [["K", "4a", 0, 0, 0], ["F", "4b", 0.5, 0.5, 0.5]], "relaxed_in": "PBE", "starting_structure": "a measured one from the Crystallography Open Database", "before_relaxation": {"space_group": "Fm-3m", "cell": {"a": 5.347}, "sites": [["K", "4a", 0, 0, 0], ["F", "4b", 0.5, 0.5, 0.5]]}}, "values": {"volume_Å3_per_atom": 19.84, "density_g_per_cm3": 2.43, "formation_energy_eV_per_atom": -2.716, "band_gap_eV": 5.97, "least_direct_gap_eV": 5.97, "magnetic_order": "none"}, "measured": ["Measured at an unlisted temperature: a = 5.347 Å (Wyckoff, Crystal Structures, volume 1, 1963; COD 9008652). The relaxed volume is 3.8% larger."], "notes_on_the_results": {"notes": ["Relaxed KF: space group Fm-3m, 2 atoms in the primitive cell, 19.84 Å³ per atom, 2.43 g/cm³", "Neighbours: K has 6 F at 2.71 Å [KF₆ octahedron]. F has 6 K at 2.71 Å. The shortest K–K distance is 3.83 Å.", "Formation energy: −2.716 eV per atom, from bcc K (space group Im-3m) and F₂ molecules.", "Magnetism: no moments survive from a start with parallel spins.", "Band gap (PBE): 5.97 eV, direct, at Γ."]}, "run_times": {"this_calculation": ["VASP, PBE single point, 2 runs (2 atoms): 6 s (8×8×8 k-mesh) and 7 s (5×5×5 k-mesh, spin-polarised, light settings) on 16 vCPUs (AMD EPYC).", "The learned potential PET-OMat, finite-difference Hessian to precondition DFT's relaxation (2 atoms): 10 s on 4 vCPUs (AMD EPYC).", "VASP, PBE relaxation (2 atoms, 5×5×5 k-mesh, 3 steps): 9 s on 16 vCPUs (AMD EPYC).", "VASP, PBE single point with band energies (2 atoms, 6×6×6 k-mesh, bands at 70 k-points): 9 s on 16 vCPUs (AMD EPYC).", "Together these used 8.9 vCPU-minutes."]}}